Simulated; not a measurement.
{"conductor": "ScAl (CsCl type)", "space_group": "Pm-3m (221)", "shape": "a free-standing wire along [100]", "atoms_in_the_bare_cut's_repeat": "Al8Sc8", "nominal_diameter_nm_at_r²SCAN's_lattice": 1.08, "series": ["The wires of ScAl (CsCl type) along [100]", "Conductors' bare wires of about 1.25 nm in diameter"], "about": "The ballistic conductance counts the channels that are open along the current, with the atoms at rest. It's the most that this perfect periodic structure could pass, with ideal contacts, and isn't a resistivity: a real line conducts far less once it's longer than a mean free path, and roughness can scatter its surface's states most.", "method": "Plane-wave PAW DFT in VASP, in r²SCAN, PBEsol and RPBE, at 450 eV, with the datasets Al and Sc_sv, about 11 Å of vacuum and no dipole correction. The structure is r²SCAN's, and in PBEsol and RPBE it's scaled evenly to that method's own bulk volume, without being relaxed again. The self-consistent run, which gives the work function, has a Gaussian smearing of 0.06 eV, and k-points that span 60 Å or more. In its fixed potential we took the bands and their slopes at 61 k-points in r²SCAN, on a mesh that is 4 times as fine near the Fermi level. Our own script then continued each level linearly across its cell of that mesh, found the chemical potential at 300 K, and averaged the number of open channels over the electrons' energies. The bulk's values are calculated likewise, along the same direction. The nominal diameter and cross-section are those of a cylinder that holds the conductor's atoms at the bulk's mean volume for an atom. The excess energy is at 0 K, over as much of the bulk crystal as its atoms make. 1 fΩ m² is 10⁻¹⁵ Ω m², and one quantum is 77.5 µS.", "structure_found_by": "Of the round cuts of about this diameter through the crystal, we took the one that breaks the fewest bonds for its girth and keeps near the formula, by a count of bonds and not by DFT. It keeps r²SCAN's bulk lattice along its axis, in the shortest repeat. PBEsol relaxed all its atoms, both as cut and from a shaken start with no symmetry. The shaken one ended no lower, to within 6 meV, so r²SCAN then relaxed the other. Longer repeats and other packings weren't searched, so it needn't be the lowest form, and a real wire might reconstruct or break up. r²SCAN's relaxation has 0.1 eV of smearing, and k-points that span 80 Å or more. With those it also tried a start with parallel moments and one with mixed signs. The cell is 0.029 eV lower with moments, so it was relaxed again with them, and the other methods start from those. Each method's final run also started from larger moments, whose state is taken, with no further relaxation, if it's over 3 meV lower. r²SCAN was also searched again with its final run's settings, from parallel and mixed moments, and the lowest settled state is taken if it's over 3 meV lower, in that method alone and with no further relaxation. Another magnetic order may be lower still.", "tests": "Our sums gave free electrons' exact conductance within 1% in one, two and three dimensions, but they can miscount at a node or a small gap, usually upwards, unless the mesh there is very fine. Several metals' bulk conductances are within about 1% of those that a second code, our DFT code, gave by another method, and CoSi's and CuAl2's within 3%. A finer mesh moved most tested bulks' by at most about 1%. In six wires, of Cu, Ru, Mo, NiAl, CoSi and NbAs, a cutoff of 600 eV, 5 Å more vacuum or denser k-points in the self-consistent run moved r²SCAN's conductance by at most 1.3%, its excess energy by 0.2% and its work function by 0.09 eV (2%). Two other settings matter more. ", "lab_check": "The conductance hasn't been checked against measurements. The work functions missed our check, on 24 clean faces of ten elements, in films of 1.5 nm or more, against Derry, Kern and Worth's recommended values (as arXiv:1902.07811 quotes them). On average r²SCAN's were 0.28 eV (5.9%) off, PBEsol's 0.20 eV (4.2%) and RPBE's 0.41 eV (8.7%), mostly too low, where our mark was 5%. Their changes between faces were 38 to 43% off, against a mark of 35%, though about 89% had the right sign.", "doubts": ["Some of these results are doubtful; see the notes after them."], "results": {"r²SCAN": {"ballistic_conductance_along": {"[100]": {"in_quanta_of_2e2_over_h": 6.62, "per_area_of_the_cross_section_per_fOhm_m2": 0.563, "the_bulk's_per_fOhm_m2": 0.379, "over_the_bulk's": 1.49, "quanta_with_the_chemical_potential_shifted_by_eV": {"-0.2": 9.53, "-0.1": 8.02, "+0.1": 7.23, "+0.2": 6.61}, "percent_in_the_up_spin": 50, "conductivity_over_the_bulk's_if_all_states_had_one_lifetime": 1.52}}, "density_of_states_at_the_chemical_potential_per_eV_and_atom_of_the_conductor": 0.45, "the_bulk's_density_of_states": 0.358, "work_function_eV": 3.57, "excess_energy_eV_per_atom": 0.693, "excess_energy_per_nominal_surface_J_m2": 1.56, "moments_in_the_atoms'_spheres_muB": {"least": -0.11, "most": 0.11, "sum": 0.0}}, "PBEsol": {"lengths_scaled_by": 0.992, "ballistic_conductance_along": {"[100]": {"in_quanta_of_2e2_over_h": 7.69, "per_area_of_the_cross_section_per_fOhm_m2": 0.665, "the_bulk's_per_fOhm_m2": 0.372, "over_the_bulk's": 1.79, "quanta_with_the_chemical_potential_shifted_by_eV": {"-0.2": 7.82, "-0.1": 6.44, "+0.1": 9.74, "+0.2": 7.71}, "conductivity_over_the_bulk's_if_all_states_had_one_lifetime": 1.67}}, "density_of_states_at_the_chemical_potential_per_eV_and_atom_of_the_conductor": 0.875, "the_bulk's_density_of_states": 0.38, "work_function_eV": 3.56, "excess_energy_eV_per_atom": 0.72, "excess_energy_per_nominal_surface_J_m2": 1.64, "moments_in_the_atoms'_spheres_muB": "none"}, "RPBE": {"lengths_scaled_by": 1.011, "ballistic_conductance_along": {"[100]": {"in_quanta_of_2e2_over_h": 7.35, "per_area_of_the_cross_section_per_fOhm_m2": 0.612, "the_bulk's_per_fOhm_m2": 0.379, "over_the_bulk's": 1.61, "quanta_with_the_chemical_potential_shifted_by_eV": {"-0.2": 9.0, "-0.1": 6.43, "+0.1": 9.22, "+0.2": 7.77}, "conductivity_over_the_bulk's_if_all_states_had_one_lifetime": 1.53}}, "density_of_states_at_the_chemical_potential_per_eV_and_atom_of_the_conductor": 0.709, "the_bulk's_density_of_states": 0.407, "work_function_eV": 3.44, "excess_energy_eV_per_atom": 0.602, "excess_energy_per_nominal_surface_J_m2": 1.32, "moments_in_the_atoms'_spheres_muB": "none"}}, "agreement_on_the_conductance_per_area": {"[100]": {"range_across_methods_as_percent_of_their_mean": 17, "it_is": "above the bulk's in every method"}}, "inside_the_wire": {"about": "In r²SCAN. The shares of the conductance along [100] weigh each state by its projections on the atoms' spheres, which favour d orbitals.", "a_bond_joins_atoms_of_the_ideal_cut_within_A": 3.51, "percent_of_the_bulk's_bonds_lost": 27, "mean_change_in_a_bond's_length_percent": -0.3, "widest_distance_across_between_nuclei_A": 9.8, "percent_of_atoms_that_lost_a_bond": 75, "percent_of_the_conductance_on_those": 77}, "structure_in_r²SCAN": {"repeat_A": [[3.3735, 0.0, 0.0]], "currents'_directions": {"[100]": [1.0, 0.0, 0.0]}, "atoms_A": [["Al", 0.0, 5.275, 7.158], ["Sc", 1.687, 3.791, 9.137], ["Sc", 1.687, 6.759, 9.137], ["Al", 0.0, 5.275, 11.115], ["Sc", 1.687, 3.344, 5.676], ["Sc", 1.687, 7.206, 5.676], ["Al", 0.0, 8.596, 7.533], ["Al", 0.0, 1.954, 7.532], ["Al", 0.0, 8.596, 10.741], ["Al", 0.0, 1.954, 10.741], ["Sc", 1.687, 3.344, 12.597], ["Sc", 1.687, 7.206, 12.597], ["Al", 0.0, 5.275, 4.402], ["Sc", 1.687, 0.397, 9.136], ["Sc", 1.687, 10.153, 9.137], ["Al", 0.0, 5.275, 13.871]], "their_moments_muB": [0.0, -0.06, 0.06, 0.0, -0.11, 0.11, 0.01, -0.01, 0.01, -0.01, -0.11, 0.11, 0.0, -0.08, 0.08, 0.0]}, "notes_on_the_results": {"doubts": ["It has moments in r²SCAN, unlike the bulk in these runs. r²SCAN tends to overestimate a metal's moments, so they may be too large or spurious.", "The methods differ by over half on the largest moment, which is part of their spread.", "Its moments gain only 29 meV, on few k-points, and weren't checked on denser ones, which removed some such gains in other wires."]}, "run_times": ["r²SCAN relaxation of a bulk crystal, in VASP, 2 runs (2 atoms): 13 to 19 s each on 16 vCPUs (AMD EPYC, Intel Xeon).", "r²SCAN bands of a bulk crystal, in VASP (2 atoms): 175 s on 16 vCPUs (Intel Xeon).", "PBEsol relaxation of a bulk crystal, in VASP, 2 runs (2 atoms): 6 to 12 s each on 16 vCPUs (AMD EPYC, Intel Xeon).", "PBEsol bands of a bulk crystal, in VASP (2 atoms): 83 s on 16 vCPUs (AMD EPYC).", "RPBE relaxation of a bulk crystal, in VASP, 2 runs (2 atoms): 6 to 14 s each on 16 vCPUs (AMD EPYC, Intel Xeon).", "RPBE bands of a bulk crystal, in VASP (2 atoms): 83 s on 16 vCPUs (Intel Xeon).", "PBEsol relaxation of a wire, in VASP, 2 runs (16 atoms): 184 to 325 s each on 32 vCPUs (AMD EPYC).", "r²SCAN relaxation of a wire, in VASP, 2 runs (16 atoms): 288 to 411 s each on 32 vCPUs (AMD EPYC, Intel Xeon).", "r²SCAN single point of a wire, in VASP, 5 runs (16 atoms): 369 to 2,157 s each on 32 vCPUs (AMD EPYC, Intel Xeon).", "r²SCAN bands of a wire, in VASP (16 atoms): 2,535 s on 32 vCPUs (AMD EPYC).", "r²SCAN single point of a bulk crystal, in VASP (2 atoms): 26 s on 16 vCPUs (AMD EPYC).", "PBEsol bands of a wire, in VASP (16 atoms): 755 s on 32 vCPUs (AMD EPYC).", "PBEsol single point of a wire, in VASP (16 atoms): 208 s on 32 vCPUs (Intel Xeon).", "PBEsol single point of a bulk crystal, in VASP (2 atoms): 15 s on 16 vCPUs (AMD EPYC).", "RPBE bands of a wire, in VASP (16 atoms): 988 s on 32 vCPUs (Intel Xeon).", "RPBE single point of a wire, in VASP (16 atoms): 151 s on 32 vCPUs (AMD EPYC).", "RPBE single point of a bulk crystal, in VASP (2 atoms): 12 s on 16 vCPUs (AMD EPYC)."]}